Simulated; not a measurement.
{"formula": "Cu2MnIn", "space_group": "Fm-3m", "property": "relaxed structure and ground state", "method": {"name": "RPBE", "program": "dft", "in_general": "The crystal is relaxed with density functional theory in a plane-wave PAW code, using RPBE, a GGA functional, with spin. DFT starts from a learned potential's guess (PET-MAD or PET-OMat) where that lies near the starting structure, and from the starting structure too where the guess goes far. A few collinear magnetic orders are tried wherever a moment survives, and the relaxation keeps the starting symmetry unless such an order lowers it. All this is at 0 K, for perfectly ordered crystals, without zero-point energy, spin–orbit coupling, a Hubbard U or long-range dispersion forces."}, "structure": {"cell": {"a": 6.288}, "sites": [["Cu", "8c", 0.25, 0.25, 0.25], ["Mn", "4a", 0, 0, 0], ["In", "4b", 0.5, 0.5, 0.5]], "relaxed_in": "RPBE", "starting_structure": "a measured one from the Crystallography Open Database", "before_relaxation": {"space_group": "Fm-3m", "cell": {"a": 6.187}, "sites": [["Cu", "8c", 0.25, 0.25, 0.25], ["Mn", "4a", 0, 0, 0], ["In", "4b", 0.5, 0.5, 0.5]]}}, "values": {"volume_Å3_per_atom": 15.54, "density_g_per_cm3": 7.93, "formation_energy_eV_per_atom": 0.048, "band_gap_eV": 0.0, "magnetic_order": "ferromagnetic", "net_spin_moment_μB_per_formula_unit": 3.86, "largest_atomic_spin_moment_μB": 3.78}, "measured": ["Measured at an unlisted temperature: a = 6.187 Å (Physica Status Solidi, Sectio A: Applied Research 3, 959, 1970; COD 1524976). The relaxed volume is 5.0% larger."], "notes_on_the_results": {"notes": ["Relaxed Cu₂MnIn: space group Fm-3m, 4 atoms in the primitive cell, 15.54 Å³ per atom, 7.93 g/cm³", "Neighbours: Cu has 4 In at 2.72 Å, 4 Mn at 2.72 Å and 6 Cu at 3.14 Å. Mn has 8 Cu at 2.72 Å and 6 In at 3.14 Å. In has 8 Cu at 2.72 Å and 6 Mn at 3.14 Å.", "Formation energy: 0.048 eV per atom, from fcc Cu (space group Fm-3m), α-Mn (space group I-43m, taken as ferrimagnetic, unlike the real metal) and tetragonal In (space group I4/mmm).", "Magnetism: ferromagnetic, with a net moment of 3.86 μB per formula unit (μ₀M = 0.724 T). The moments within atomic spheres, whose radii are about 0.4 of each atom's shortest bond and so grow with it, are Mn 3.78, In −0.04 μB.", "This is the lowest state found from five collinear starts. On the structure relaxed from parallel spins, rougher runs with fewer k-points give the states these energies in meV per Mn, by the share of Mn–Mn pairs that are opposed: parallel, 0; 1/4 at 4.45 Å and half at 6.29 Å, +36; 2/3 at 4.45 Å and none at 6.29 Å, +81; half at 4.45 Å and all at 6.29 Å, +144. With each relaxed and with the full k-points, the best other state of short period lies 62 meV per Mn higher. An order that turns over less often, as with two layers up and two down, or unevenly, as with one spin in four, lies closer to parallel spins, at +28 meV per Mn with the full k-points, but isn't counted as the best other state. The list leaves out further states, from +149 up.", "Band gap (RPBE): none, so it is a metal. The density of states at the Fermi level, averaged over about 0.1 eV, is 0.38 per eV per atom. Its spin polarisation is 19%, in favour of the minority spin."]}, "run_times": {"this_calculation": ["RPBE single point, 7 runs (spin-polarised): from 4 s (4 atoms, 6×6×6 k-mesh) to 15 s (8 atoms, 720 k-points) on 4 vCPUs (AMD EPYC), summing to 67 s.", "RPBE single point (16 atoms, 432 k-points, spin-polarised): 9 s on 16 vCPUs (AMD EPYC).", "RPBE relaxation, 3 runs (spin-polarised): from 8 s (4 atoms, 9×9×9 k-mesh, 5 steps) to 15 s (8 atoms, 294 k-points, 5 steps) on 4 vCPUs (AMD EPYC), summing to 38 s.", "RPBE single point with band energies (4 atoms, 15×15×15 k-mesh, bands at 132 k-points, spin-polarised): 9 s on 4 vCPUs (AMD EPYC).", "Together these used 10 vCPU-minutes."]}}